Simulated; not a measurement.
{"subject": "A step of wet etching: the Si–C bond of SiF₃–C(SiH₃)₃, attacked in water by HF, with 3 further water molecules", "context": "The cluster is a free molecule that stands for one site of SiC or SiCO, with no lattice to hold it. The etchant is met in dilute HF. Clusters and etchants are crossed systematically, so this needn't be a workable etch, and one step's rate isn't a film's etch rate.", "cluster_smiles": "F[Si:1](F)(F)[C:2]([SiH3])([SiH3])[SiH3]", "etchant_smiles": "[FH:3]", "numbered_atoms": "1 is the centre, 2 leaves it, and 3 or an atom like it attacks. Protons on N, O, S and halogens are free to move, so the names are of the starting forms.", "total_charge": 0, "method": {"search": "A learned potential (OrbMol-v2), with a correction for the solvent that we fitted to DFT, searched at random for the complexes, intermediates and saddles, with protons passing directly or by way of the other molecules. It kept only paths on which the named etchant breaks the named bond, though a water may bind the centre too, and which leave the cluster's other bonds whole. So an attack by another of the molecules, on another bond or on a capping group may be faster. Most of that search ran on a quicker network that we taught to copy the potential, which then refined the lowest. All structures are closed shells, so no path by way of radicals, or of the solid's own electrons and holes, was searched.", "structures_and_vibrations": "B3LYP-D4 in PySCF, in a C-PCM continuum of water with SMD's radii (but at least 2 Å for metals), then converged the lowest candidates, followed each saddle downhill to both its ends by relaxations in short steps, and gave the vibrations, by differences of its forces. Its basis is def2-SVP on H to F, and def2-TZVP on heavier atoms without the main groups' f functions, with diffuse functions on N, chalcogens and halogens. Every structure, vibration and energy here is from DFT or beyond. ", "energies": "Final energies are single points by PySCF, in the def2-TZVPD basis with density fitting, in SMD's continuum of water at 25 °C, with SMD18's radii for Br and I and at least 2 Å for each metal. Elements past Kr have def2's scalar-relativistic core potentials, and there is no other relativity, no spin–orbit coupling and no counterpoise correction. The second continuum is C-PCM, with 1.2 times the van der Waals radii (1.32 Å for H, and at least 2.4 Å for metals) and no surface tensions. The values in a vacuum are on the same structures. There most ions with two or more negative charges don't bind their last electrons, which only the basis holds in. CCSD(T) is a composite estimate of its basis limit in a vacuum, with ωB97M-V's solvation energy added: Hartree–Fock in quadruple zeta, MP2's correlation extrapolated from triple and quadruple zeta (both by PySCF), and Psi4's DLPNO-CCSD(T) less its local MP2 in triple zeta, with its normal cut-offs, but for a tight one on pairs and looser ones on triples. The bases are jun-cc-pV(n+d)Z for H, B to F and Al to Cl, cc-pwCVnZ for the d block, and aug-cc-pwCVnZ less its highest diffuse shell for the heavier p block, with core potentials from Cu on. The d block's outer cores and the heavier p block's d shells are correlated, and other cores are frozen. On 14 small reactions of ours, the local approximation was 0.014 eV (0.6% of their mean size) from canonical CCSD(T) on average, and at most 0.04 eV (3%), and bound every complex a little too weakly.", "charges_and_bond_orders": "Charges, Wiberg's bond orders (both in intrinsic atomic orbitals) and frontier levels are ωB97M-V's in SMD. Atoms are numbered by their lines in that point's own structure, and angles are in degrees.", "free_energies": "A free energy adds to each method's energy the zero-point and thermal terms of a rigid rotor and harmonic oscillator, with Grimme's free-rotor entropy for soft modes, at 1 mol/L. Each state is the lowest arrangement that was found for it, with no symmetry number or entropy of conformers, so values are for one bond. Changes of conformer and of hydrogen bonds, the moves of protons away from an intermediate's centre or within the reactants' and products' complexes, and a metal's uptake of water are all taken to be fast.", "barriers_and_rates": "The barrier is the largest rise in free energy along the path, from the separate reactants, their complex, or any intermediate that is reached before that rise's top. B3LYP-D4, with estimated thermal terms, judges which minima off the path are so reached. But where such a minimum seemed deep enough to raise the barrier, and its way in lay within about 30 kJ/mol of that top, ωB97M-V at 25 °C settles it for all methods. Every method's barrier is along the path that is lowest by ωB97M-V, which needn't be its own lowest. Rates are Eyring's, with no tunnelling or recrossing. The continuum is that of pure water at 25 °C at every temperature, which is a rough stand-in for a hot or concentrated bath, and its own entropy is counted in the energy. Bringing molecules together costs a gas's entropy here, so a barrier from the separate reactants probably grows too fast with temperature, by roughly 15 kJ/mol in 100 K, and these rates give no reliable activation energy."}, "known_errors": "These calculations missed their check against measurements, in every method. On 31 measured rates of molecules in water, ωB97M-V's barriers are 13 kJ/mol (17%) off on average, which is over a hundredfold in rate. It orders 49 of 53 clearly different pairs of molecules' rates rightly, but its differences are about as far off as the measured ones are large. Against 19 etch rates of Si, Ge and their compounds, each taken as one site's barrier, it's 27 kJ/mol (30%) off, and orders only 16 of 21 clear pairs rightly, so it doesn't predict selectivities. Its 22 activation energies are 30 kJ/mol (51%) too low on average. No molecule tested an oxidation, fluoride's attack on Si, or any bond of Si or Ge but Si–O, and nothing tested HfO₂, ZrO₂, a low-k film or any III–V compound but AlN. In our own tests, three new searches in place of the one, with an earlier and less thorough way of following them up, moved 102 barriers by 4 kJ/mol (6%) on average, 13 of them by over 10, and by at most 26. Converging and vibrating the structures again in a triple-zeta basis on every atom moved 21 smaller cases' barriers by 1.2 kJ/mol (1.4%) on average, and by at most 4. The forces leave out the grid's response. Adding it, on a finer grid, moved 34 structures' free energies by 0.3 kJ/mol on average (0.4% of a typical barrier), and by at most 3.", "separate_reactants": {"about": "The zero of every level is the cluster alone at 1 mol/L, and the etchant together with its waters at 1 mol/L, each in the continuum.", "cluster": {"centre": "Si2", "centre's_charge": 2.01, "centre's_neighbours": [{"atoms": "Si2–C5", "group": "C(Si)(Si)(Si), which leaves", "length_ang": 1.812, "bond_order": 0.81, "charge": -1.49}, {"atoms": "Si2–F1", "group": "F", "length_ang": 1.596, "bond_order": 0.66, "charge": -0.56, "hydrogen_bonds_accepted": 0, "angle_from_the_leaving_atom": 113}, {"atoms": "Si2–F3", "group": "F", "length_ang": 1.596, "bond_order": 0.66, "charge": -0.56, "hydrogen_bonds_accepted": 0, "angle_from_the_leaving_atom": 113}, {"atoms": "Si2–F4", "group": "F", "length_ang": 1.596, "bond_order": 0.66, "charge": -0.56, "hydrogen_bonds_accepted": 0, "angle_from_the_leaving_atom": 113}], "highest_filled_eV": -11.142, "lowest_empty_eV": 0.805}, "etchant_with_its_waters": {"molecules": "HF + 3 H₂O", "highest_filled_eV": -11.694}}, "mechanism": "associative: the centre takes a new group, and the bond breaks afterwards", "lowest_path_found": [{"point": "the reactants' complex", "molecules": "Si₄CH₉F₃ + HF + 3 H₂O", "free_energy_at_25_C_kJ_per_mol": {"ωB97M-V": 29.0, "PBE0-D3(BJ)": 28.0, "r²SCAN-D4": 27.9, "LC-ωPBE-D3(BJ)": 28.6, "ωB97M-V in C-PCM": 38.5}, "energy_without_thermal_terms_by_ωB97M-V_kJ_per_mol": -19.5, "centre": "Si2", "centre's_charge": 2.01, "centre's_neighbours": [{"atoms": "Si2–C5", "group": "C(Si)(Si)(Si), which leaves", "length_ang": 1.814, "bond_order": 0.81, "charge": -1.48}, {"atoms": "Si2–F1", "group": "F", "length_ang": 1.597, "bond_order": 0.66, "charge": -0.56, "hydrogen_bonds_accepted": 0, "angle_from_the_leaving_atom": 113}, {"atoms": "Si2–F3", "group": "F", "length_ang": 1.596, "bond_order": 0.66, "charge": -0.56, "hydrogen_bonds_accepted": 0, "angle_from_the_leaving_atom": 113}, {"atoms": "Si2–F4", "group": "F", "length_ang": 1.594, "bond_order": 0.66, "charge": -0.56, "hydrogen_bonds_accepted": 0, "angle_from_the_leaving_atom": 113}], "imaginary_modes_counted_as_real_per_cm": ["4i"]}, {"point": "saddle 1", "what": "Between the two ends of its descents, Si2–F9 forms and H22 moves from F9 to O10.", "unstable_mode_per_cm": "144i", "that_mode_mostly_changes": ["Si2–F9", "O10–H22", "F9–H22"], "free_energy_at_25_C_kJ_per_mol": {"ωB97M-V": 33.2, "PBE0-D3(BJ)": 39.4, "r²SCAN-D4": 33.2, "LC-ωPBE-D3(BJ)": 37.5, "ωB97M-V in C-PCM": 43.1}, "energy_without_thermal_terms_by_ωB97M-V_kJ_per_mol": -15.2, "centre": "Si2", "centre's_charge": 1.98, "centre's_neighbours": [{"atoms": "Si2–C5", "group": "C(Si)(Si)(Si), which leaves", "length_ang": 1.832, "bond_order": 0.8, "charge": -1.46}, {"atoms": "Si2–F1", "group": "F", "length_ang": 1.622, "bond_order": 0.61, "charge": -0.58, "hydrogen_bonds_accepted": 0, "angle_from_the_leaving_atom": 107}, {"atoms": "Si2–F3", "group": "F", "length_ang": 1.597, "bond_order": 0.66, "charge": -0.56, "hydrogen_bonds_accepted": 0, "angle_from_the_leaving_atom": 119}, {"atoms": "Si2–F4", "group": "F", "length_ang": 1.605, "bond_order": 0.64, "charge": -0.56, "hydrogen_bonds_accepted": 0, "angle_from_the_leaving_atom": 118}, {"atoms": "Si2–F9", "group": "F", "length_ang": 2.474, "bond_order": 0.12, "charge": -0.59, "hydrogen_bonds_accepted": 1, "angle_from_the_leaving_atom": 83}], "other_changing_bonds": [{"atoms": "F9–H22", "length_ang": 1.134, "bond_order": 0.41}, {"atoms": "O10–H22", "length_ang": 1.213, "bond_order": 0.42}]}, {"point": "intermediate 1", "what": "an adduct", "molecules": "Si₄CH₉F₄⁻ + H₃O⁺ + 2 H₂O", "free_energy_at_25_C_kJ_per_mol": {"ωB97M-V": 8.3, "PBE0-D3(BJ)": 14.1, "r²SCAN-D4": 7.7, "LC-ωPBE-D3(BJ)": 10.9, "ωB97M-V in C-PCM": 25.7}, "energy_without_thermal_terms_by_ωB97M-V_kJ_per_mol": -53.0, "centre": "Si2", "centre's_charge": 1.95, "centre's_neighbours": [{"atoms": "Si2–C5", "group": "C(Si)(Si)(Si), which leaves", "length_ang": 1.877, "bond_order": 0.72, "charge": -1.45}, {"atoms": "Si2–F1", "group": "F", "length_ang": 1.694, "bond_order": 0.52, "charge": -0.63, "hydrogen_bonds_accepted": 0, "angle_from_the_leaving_atom": 95}, {"atoms": "Si2–F3", "group": "F", "length_ang": 1.635, "bond_order": 0.61, "charge": -0.59, "hydrogen_bonds_accepted": 0, "angle_from_the_leaving_atom": 121}, {"atoms": "Si2–F4", "group": "F", "length_ang": 1.652, "bond_order": 0.58, "charge": -0.58, "hydrogen_bonds_accepted": 1, "angle_from_the_leaving_atom": 120}, {"atoms": "Si2–F9", "group": "F", "length_ang": 1.756, "bond_order": 0.45, "charge": -0.59, "hydrogen_bonds_accepted": 1, "angle_from_the_leaving_atom": 93}]}, {"point": "saddle 2", "what": "Between the two ends of its descents, Si2–C5 breaks and H26 moves from O11 to C5.", "unstable_mode_per_cm": "206i", "that_mode_mostly_changes": ["Si2–C5", "C5–H26"], "free_energy_at_25_C_kJ_per_mol": {"ωB97M-V": 130.1, "PBE0-D3(BJ)": 133.4, "r²SCAN-D4": 119.3, "LC-ωPBE-D3(BJ)": 142.9, "ωB97M-V in C-PCM": 143.7}, "energy_without_thermal_terms_by_ωB97M-V_kJ_per_mol": 81.2, "centre": "Si2", "centre's_charge": 2.15, "centre's_neighbours": [{"atoms": "Si2–C5", "group": "C(Si)(Si)(Si), which leaves", "length_ang": 2.927, "bond_order": 0.12, "charge": -1.53}, {"atoms": "Si2–F1", "group": "F", "length_ang": 1.581, "bond_order": 0.67, "charge": -0.55, "hydrogen_bonds_accepted": 0, "angle_from_the_leaving_atom": 79}, {"atoms": "Si2–F3", "group": "F", "length_ang": 1.581, "bond_order": 0.67, "charge": -0.55, "hydrogen_bonds_accepted": 0, "angle_from_the_leaving_atom": 79}, {"atoms": "Si2–F4", "group": "F", "length_ang": 1.603, "bond_order": 0.64, "charge": -0.58, "hydrogen_bonds_accepted": 0, "angle_from_the_leaving_atom": 180}, {"atoms": "Si2–F9", "group": "F", "length_ang": 1.581, "bond_order": 0.67, "charge": -0.55, "hydrogen_bonds_accepted": 0, "angle_from_the_leaving_atom": 79}], "other_changing_bonds": [{"atoms": "C5–H26", "length_ang": 2.005, "bond_order": 0.09}]}, {"point": "the products' complex", "molecules": "SiHOF₄⁻ + Si₃CH₁₀ + H₃O⁺ + H₂O", "free_energy_at_25_C_kJ_per_mol": {"ωB97M-V": -62.9, "PBE0-D3(BJ)": -54.6, "r²SCAN-D4": -69.3, "LC-ωPBE-D3(BJ)": -57.7, "ωB97M-V in C-PCM": -43.9}, "energy_without_thermal_terms_by_ωB97M-V_kJ_per_mol": -126.2, "centre": "Si2", "centre's_charge": 2.06, "centre's_neighbours": [{"atoms": "Si2–C5", "group": "CH(Si)(Si)(Si), which leaves", "length_ang": 3.973, "bond_order": 0, "charge": -1.25}, {"atoms": "Si2–F1", "group": "F", "length_ang": 1.683, "bond_order": 0.53, "charge": -0.64, "hydrogen_bonds_accepted": 0}, {"atoms": "Si2–F3", "group": "F", "length_ang": 1.63, "bond_order": 0.61, "charge": -0.6, "hydrogen_bonds_accepted": 0}, {"atoms": "Si2–F4", "group": "F", "length_ang": 1.697, "bond_order": 0.5, "charge": -0.62, "hydrogen_bonds_accepted": 1}, {"atoms": "Si2–F9", "group": "F", "length_ang": 1.63, "bond_order": 0.6, "charge": -0.59, "hydrogen_bonds_accepted": 0}, {"atoms": "Si2–O11", "group": "OH", "length_ang": 1.678, "bond_order": 0.66, "charge": -0.84, "hydrogen_bonds_accepted": 1}]}], "barrier": {"at_25_C_kJ_per_mol": {"ωB97M-V": 130.1, "PBE0-D3(BJ)": 133.4, "r²SCAN-D4": 119.3, "LC-ωPBE-D3(BJ)": 142.9, "ωB97M-V in C-PCM": 143.7}, "range_over_the_methods_kJ_per_mol": 24.4, "that_range_as_percent_of_ωB97M-V's_barrier": 19, "by_ωB97M-V_it_runs": "from the separate reactants to saddle 2", "its_parts_by_ωB97M-V_kJ_per_mol": {"energy_in_a_vacuum": 129.1, "the_continuum": -47.9, "zero_point_energy": 3.1, "thermal_enthalpy": 3.5, "minus_T_times_entropy": 42.4}, "the_same_rise_by_the_structures'_B3LYP-D4_kJ_per_mol": 159.0}, "rates": [{"celsius": 25, "barrier_by_ωB97M-V_kJ_per_mol": 130.1, "log10_of_the_rate_per_second_with_1_mol_per_L_of_etchant": {"ωB97M-V": -10.0, "PBE0-D3(BJ)": -10.6, "r²SCAN-D4": -8.1, "LC-ωPBE-D3(BJ)": -12.2, "ωB97M-V in C-PCM": -12.4}, "log10_of_the_dilute_rate_constant_from_the_separate_reactants_by_ωB97M-V_L_per_mol_s": -10.0}, {"celsius": 80, "barrier_by_ωB97M-V_kJ_per_mol": 139.2, "log10_of_the_rate_per_second_with_1_mol_per_L_of_etchant": {"ωB97M-V": -7.7, "PBE0-D3(BJ)": -8.2, "r²SCAN-D4": -6.1, "LC-ωPBE-D3(BJ)": -9.6, "ωB97M-V in C-PCM": -9.7}}], "net_reaction": {"about": "That bond's reaction with the neutral reagent, between separate molecules in the continuum with no explicit water, each at 1 mol/L but for water, which is pure. Against eight measured equilibria, ωB97M-V's net reactions are 28 kJ/mol (109%) too favourable for the four in which HF replaces a borate's OH, and 6 (47%) off on average for the rest. Against the NBS tables (Wagman et al., J. Phys. Chem. Ref. Data 11, Suppl. 2, 1982), ωB97M-V in SMD hydrates a lone HF 14 kJ/mol (43%) too weakly, and a water 4 kJ/mol (16%) too strongly, which by itself makes the side with HF too high.", "smiles": "F + F[Si](F)(F)C([SiH3])([SiH3])[SiH3] >> F[Si](F)(F)F + [SiH3]C([SiH3])[SiH3]", "free_energy_at_25_C_kJ_per_mol": {"ωB97M-V": -94.0, "PBE0-D3(BJ)": -88.4, "r²SCAN-D4": -102.6, "LC-ωPBE-D3(BJ)": -82.6, "CCSD(T)": -100.3, "ωB97M-V in C-PCM": -95.2}, "energy_without_thermal_terms_by_ωB97M-V_kJ_per_mol": -81.8}, "other_saddles_or_held_points": {"about": "These are the structures' own B3LYP-D4 energies, with no thermal terms, above the reactants' complex. None is on the paths above.", "list": [{"between": ["the reactants' complex", "an adduct"], "is_a_saddle": true, "energy_kJ_per_mol": 35.3, "changing_bonds_ang": ["Si–F 2.30", "Si–O 1.92", "F–H 1.08", "O–H 1.29"]}, {"between": ["the products' complex", "an adduct"], "is_a_saddle": true, "energy_kJ_per_mol": 127.6, "changing_bonds_ang": ["Si–C 2.68", "C–H 1.62", "O–H 1.33", "O–H 1.09", "O–H 1.11"]}]}, "starts_in_the_search": 8246, "series": ["SiF₃ bound to a bridging C, in which what changes is the group that leaves", "SiF₃–C(SiH₃)₃ with each etchant"], "structures_ang": {"the separate cluster": ["F -2.480 0.272 -1.456", "Si -1.012 -0.352 -1.519", "F -1.226 -1.911 -1.789", "F -0.364 0.227 -2.858", "C -0.025 -0.010 -0.039", "Si -1.071 -0.208 1.545", "Si 0.661 1.772 -0.063", "Si 1.462 -1.199 0.094", "H -1.973 -1.377 1.406", "H -1.872 1.018 1.771", "H -0.143 -0.420 2.680", "H 0.983 2.154 1.332", "H -0.359 2.695 -0.615", "H 1.887 1.824 -0.894", "H 2.467 -0.571 0.984", "H 1.019 -2.491 0.671", "H 2.049 -1.424 -1.248"], "the reactants' complex": ["F -0.825 -0.744 -2.912", "Si -0.517 -0.716 -1.346", "F -1.460 -1.835 -0.709", "F -1.095 0.678 -0.831", "C 1.241 -0.950 -0.964", "Si 2.047 -2.208 -2.153", "Si 1.499 -1.603 0.811", "Si 2.201 0.692 -1.117", "F -4.004 1.252 0.875", "O -0.507 1.948 2.210", "O -2.487 3.136 0.855", "O -2.194 -0.224 2.412", "H 1.114 -3.331 -2.405", "H 3.280 -2.715 -1.506", "H 2.390 -1.541 -3.431", "H 0.553 -0.942 1.738", "H 1.287 -3.070 0.837", "H 2.892 -1.292 1.208", "H 3.638 0.368 -1.278", "H 1.720 1.450 -2.297", "H 2.002 1.499 0.111", "H -1.670 2.780 1.309", "H -0.990 1.090 2.301", "H 0.281 1.744 1.684", "H -3.382 2.062 0.830", "H -2.212 3.371 -0.046", "H -2.904 0.135 1.842", "H -1.899 -1.035 1.970"], "saddle 1": ["F -1.304 2.152 -2.477", "Si -1.342 1.001 -1.336", "F -2.915 0.960 -1.062", "F -0.878 -0.252 -2.225", "C -0.226 1.558 0.006", "Si -0.866 1.162 1.761", "Si 0.044 3.447 -0.087", "Si 1.491 0.748 -0.143", "F -1.672 -0.944 0.158", "O -0.420 -2.924 0.023", "O 0.879 -2.689 -2.305", "O 1.304 -2.781 2.066", "H -0.236 -0.060 2.310", "H -2.340 1.100 1.834", "H -0.431 2.295 2.622", "H 0.634 3.841 -1.387", "H -1.247 4.152 0.106", "H 0.981 3.840 0.991", "H 1.396 -0.725 -0.103", "H 2.140 1.167 -1.410", "H 2.312 1.218 1.000", "H -1.059 -1.895 0.088", "H 0.098 -2.898 -0.831", "H 0.244 -2.912 0.769", "H 0.660 -3.368 -2.963", "H 0.483 -1.871 -2.650", "H 1.116 -3.414 2.777", "H 1.157 -1.909 2.468"], "intermediate 1": ["F -0.600 -1.559 -2.793", "Si -0.697 -1.483 -1.103", "F -0.897 -3.105 -1.046", "F -2.031 -0.522 -1.267", "C 1.003 -0.722 -0.876", "Si 2.157 -1.243 -2.285", "Si 1.771 -1.200 0.785", "Si 0.851 1.159 -0.938", "F -1.031 -1.473 0.621", "O -2.091 0.406 2.063", "O -0.272 1.789 3.217", "O -3.198 1.638 0.126", "H 1.878 -0.503 -3.539", "H 3.560 -0.936 -1.901", "H 2.075 -2.702 -2.539", "H 3.225 -0.893 0.756", "H 1.192 -0.437 1.916", "H 1.625 -2.653 1.047", "H 0.027 1.667 0.184", "H 2.203 1.768 -0.838", "H 0.235 1.597 -2.216", "H -1.651 -0.339 1.564", "H -1.355 0.972 2.510", "H -2.551 0.979 1.337", "H 0.592 1.511 2.869", "H -0.341 2.731 2.990", "H -2.878 1.050 -0.584", "H -2.801 2.504 -0.061"], "saddle 2": ["F -2.048 -2.532 -1.541", "Si -1.307 -3.372 -0.425", "F -1.686 -3.041 1.074", "F -2.004 -4.804 -0.608", "C -0.030 -0.760 -0.091", "Si 0.995 -0.946 -1.595", "Si -1.607 0.164 -0.168", "Si 0.675 -1.178 1.545", "F 0.206 -3.737 -0.703", "O 0.446 3.420 -1.668", "O 1.335 1.918 0.188", "O 0.620 2.880 2.437", "H 2.277 -1.644 -1.288", "H 0.357 -1.701 -2.713", "H 1.398 0.350 -2.230", "H -2.792 -0.546 0.396", "H -1.591 1.469 0.568", "H -1.956 0.516 -1.577", "H 1.897 -0.389 1.909", "H 1.105 -2.597 1.710", "H -0.303 -0.898 2.637", "H -0.298 2.612 2.611", "H -0.520 3.332 -1.731", "H 1.136 2.497 3.166", "H 1.057 2.317 1.099", "H 0.881 1.017 0.098", "H 0.977 2.527 -0.567", "H 0.780 3.126 -2.532"], "the products' complex": ["F -1.019 -1.881 3.364", "Si -0.714 -2.130 1.727", "F -0.752 -3.744 1.947", "F -0.404 -2.370 0.076", "C -0.570 1.166 -0.486", "Si -2.398 1.186 -0.923", "Si -0.203 2.008 1.150", "Si 0.492 1.817 -1.888", "F -2.122 -1.405 1.340", "O 2.592 -0.874 0.172", "O 0.722 -1.268 1.837", "O 1.564 -2.057 -1.776", "H -2.718 2.414 -1.699", "H -2.744 0.009 -1.758", "H -3.256 1.186 0.289", "H 1.253 1.987 1.444", "H -0.925 1.349 2.265", "H -0.641 3.428 1.094", "H 0.308 3.283 -2.044", "H 1.930 1.554 -1.615", "H 0.133 1.162 -3.173", "H 0.717 -2.246 -1.320", "H 1.833 -1.001 0.865", "H 2.710 0.082 0.024", "H 0.930 -0.929 2.722", "H -0.289 0.106 -0.362", "H 2.233 -1.305 -0.719", "H 1.336 -1.525 -2.555"]}, "run_times": ["search by a learned potential (OrbMol-v2) plus a model of solvation (28 atoms): 1,238 s on 32 vCPUs (Intel Xeon).", "convergence of saddles, with the descents to their ends, by B3LYP-D4 in C-PCM water, in PySCF, 4 runs (28 atoms): 678 to 1,247 s each on 16 vCPUs (AMD EPYC).", "relaxation of the lowest candidates by B3LYP-D4 in C-PCM water, in PySCF, 4 runs (28 atoms): 133 to 639 s each on 16 vCPUs (AMD EPYC, Intel Xeon).", "vibrations by B3LYP-D4 in C-PCM water, in PySCF, 5 runs (28 atoms): 597 to 804 s each on 32 vCPUs (AMD EPYC, Intel Xeon).", "def2-TZVPD single points in PySCF, in four functionals in SMD water, and in ωB97M-V also in C-PCM and a vacuum, 6 runs (28 atoms): 440 to 746 s each on 8 vCPUs (AMD EPYC, Intel Xeon).", "search by a learned potential (OrbMol-v2) plus a model of solvation, 3 runs (11 to 17 atoms): 22 to 238 s each on 16 vCPUs (AMD EPYC).", "relaxation of the lowest candidates by B3LYP-D4 in C-PCM water, in PySCF (17 atoms): 91 s on 8 vCPUs (AMD EPYC).", "vibrations by B3LYP-D4 in C-PCM water, in PySCF (17 atoms): 284 s on 16 vCPUs (AMD EPYC).", "relaxation of the lowest candidates by B3LYP-D4 in C-PCM water, in PySCF, 4 runs (2 to 14 atoms): 12 to 117 s each on 4 vCPUs (AMD EPYC, Intel Xeon).", "vibrations by B3LYP-D4 in C-PCM water, in PySCF, 4 runs (2 to 14 atoms): 7 to 395 s each on 4 vCPUs (AMD EPYC).", "search by a learned potential (OrbMol-v2) plus a model of solvation, 2 runs (2 to 5 atoms): 11 to 22 s each on 4 vCPUs (AMD EPYC, Intel Xeon).", "def2-TZVPD single points in PySCF, in four functionals in SMD water, and in ωB97M-V also in C-PCM and a vacuum, 5 runs (2 to 17 atoms): 11 to 305 s each on 4 vCPUs (AMD EPYC, Intel Xeon)."]}